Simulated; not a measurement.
{"formula": "Cu3NbS4", "space_group": "P-43m", "property": "point defect", "of": {"defect": "interstitial H"}, "method": {"name": "DD-RSH-CAM supercell at one k-point, with the atoms held where r²SCAN left them after a search in PBEsol, and corrected for its size", "program": "VASP 6.6.1, with our DFT code for the band gap and the permittivities, and pydefect 0.10.1 for the correction", "known_error": "Hydrogen's levels were 0.13 eV from measured ones on average in eight semiconductors."}, "notes": ["Charges from +1 to −1 were calculated, in a supercell of 48 atoms whose images lie 9.5 Å apart. There, at one mean-value k-point, away from Γ, VASP relaxed ten defect structures with PBEsol, and then, with r²SCAN, the best at each charge that the defect held. A relaxation stops, often at its first step in the second functional, once it is predicted to gain under 4 meV more in the first or 8 meV in the second, and that gain is counted. One that runs out of steps may have up to 50 meV left. The size correction (after Kumagai and Oba) uses a static permittivity of 6.4.", "Only its likeliest places were calculated, so a lower one may have been missed. Only the nearest neighbours are listed, so longer bonds may be left out.", "The remaining notes are on the crystal's structure and ground state.", "r²SCAN puts Cu's and Ag's filled d levels too high, so such a compound's gap is typically 0.6 to 1.1 eV too narrow, and can close."], "values": {"host_band_gap_eV": 3.22, "stable_charges": [1, -1], "further_charges_may_be_stable": true, "transition_levels": [{"charges": "+1/-1", "above_valence_band_eV": 2.07, "below_conduction_band_eV": 1.16}]}, "structure": {"cell": {"a": 5.485}, "sites": [["Cu", "3c", 0, 0.5, 0.5], ["Nb", "1b", 0.5, 0.5, 0.5], ["S", "4e", 0.2568, 0.2568, 0.2568]], "relaxed_in": "r²SCAN", "starting_structure": "a measured one from the Crystallography Open Database"}, "ground_state": {"method": "r²SCAN", "program": "our DFT code", "energy_above_hull_meV_per_atom": 0, "magnetic_order": "none"}, "notes_on_the_results": {"notes": ["VASP then ran DD-RSH-CAM on three of the defect's structures and on the perfect cell, with the atoms held. Those are the states that were stable in r²SCAN or might become so, and the hybrid hasn't tested any other charge. The valence-band top is the perfect cell's highest level, moved by r²SCAN's step from its k-point to the true top, and the gap of 3.2 eV is DD-RSH-CAM's by our DFT code. DD-RSH-CAM's share of exact exchange falls from 100% at short range to 16% at long range, which is the inverse of the crystal's electronic permittivity, and is half way between at 0.4 Å. Where a band edge is made of d levels whose shell isn't full, DD-RSH-CAM's gap can be far too wide: by 1 to 3 eV in the monoxides from MnO to NiO (Liu et al., 2020, J. Phys.: Condens. Matter 32, 015502). In our tests it is 0.7 eV too wide in TiO₂, whose shell is empty, and in LiCoO₂, whose cobalt has no moment, it is 6.5 eV where HSE06 gives 4.2. In our tests DD-RSH-CAM gives Cu₂O its measured gap, but makes those of CuCl, CuBr and CuI 0.5 to 0.8 eV too wide.", "As the Fermi level rises through the gap, the defect's charge goes from +1 to −1. (+1/−1) lies 2.07 eV above the valence-band top and 1.16 eV below the conduction-band bottom. It takes more than one electron at once, but there the charge 0 lies 0.07 eV higher, so near that a negative U isn't shown.", "Counting from the valence-band top, the study from r²SCAN's energies, in HSE06's gap of 2.6 eV, has (+1/0) at 1.55 eV; (0/−1) at 1.75 eV. That puts (+1/0) 1.07 eV and (0/−1) 0.88 eV below HSE06's conduction-band bottom.", "At a charge of +1, it has 1 S at 1.36 Å. At a charge of −1, it has 1 Nb at 1.85 Å and 1 Cu at 2.14 Å."]}, "run_times": {"this_property": ["Our DFT code, r²SCAN DFPT permittivity and Born charges with their ground state (8 atoms, 5×5×5 k-mesh, further k-points of its own for the field's response): 14 s on 4 vCPUs (AMD EPYC).", "Our DFT code, RPA@r²SCAN dielectric matrix at one q-point with its ground state (8 atoms, 4 k-points, 688 empty bands, 150 eV screening cutoff): 9 s on 16 vCPUs (AMD EPYC).", "Our DFT code, DD-RSH-CAM single point (8 atoms, 54 k-points): 27 s on 16 vCPUs (AMD EPYC).", "Our DFT code, DD-RSH-CAM's screened stand-in single point with band energies (8 atoms, 54 k-points, bands at 5 k-points): 50 s on 16 vCPUs (AMD EPYC).", "Our DFT code, r²SCAN single point (8 atoms, 54 k-points): 7 s on 4 vCPUs (AMD EPYC).", "Our DFT code, HSE06 single point with band energies (8 atoms, 54 k-points, bands at 5 k-points): 41 s on 16 vCPUs (AMD EPYC).", "Our DFT code, r²SCAN single point with band energies (8 atoms, 108 k-points, bands at 4 k-points): 8 s on 4 vCPUs (AMD EPYC).", "Our DFT code, r²SCAN DFPT Γ-point phonons, permittivity and Born charges with their ground state (8 atoms, 5×5×5 k-mesh, further k-points of its own for the field's response): 19 s on 16 vCPUs (AMD EPYC).", "pydefect, finite-size charge corrections, 12 runs: 2 to 3 s each on 4 vCPUs, summing to 31 s.", "Its runs, timed or not, include those on the perfect crystal, and the semilocal search for the defect's structures."]}}